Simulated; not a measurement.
{"formula": "Ga2Al2As2O9", "space_group": "Pbam", "property": "point defect", "of": {"defect": "O vacancy", "site": ["O", "2c", 0, 0.5, 0]}, "method": {"name": "DD-RSH-CAM supercell at one k-point, with the atoms held where r²SCAN left them after a search in PBEsol, and corrected for its size", "program": "VASP 6.6.1, with our DFT code for the band gap and the permittivities, and pydefect 0.10.1 for the correction", "known_error": "Seven anion vacancies' levels were 0.2 eV from measured ones on average."}, "notes": ["Only the nearest neighbours are listed, so longer bonds may be left out.", "The remaining notes are on the crystal's structure and ground state.", "The gap in r²SCAN is typically 20 to 30% too narrow, by our tests."], "structure": {"cell": {"a": 7.787, "b": 7.935, "c": 5.645}, "sites": [["Ga", "4g", 0.1559, 0.3376, 0], ["Al", "4e", 0, 0, 0.245], ["As", "4h", 0.1892, 0.6851, 0.5], ["O", "2c", 0, 0.5, 0], ["O", "4g", 0.1177, 0.8988, 0], ["O", "4h", 0.1354, 0.9082, 0.5], ["O", "8i", 0.1501, 0.1942, 0.2664]], "relaxed_in": "r²SCAN", "starting_structure": "a guess, made by putting other elements into another crystal's structure, and relaxing or resizing it with learned potentials"}, "values": {"host_band_gap_eV": 6.32, "stable_charges": [2, 0, -1, -2], "transition_levels": [{"charges": "+2/0", "above_valence_band_eV": 3.37, "below_conduction_band_eV": 2.95}, {"charges": "0/-1", "above_valence_band_eV": 5.49, "below_conduction_band_eV": 0.84}, {"charges": "-1/-2", "above_valence_band_eV": 5.66, "below_conduction_band_eV": 0.66}]}, "ground_state": {"method": "r²SCAN", "program": "our DFT code", "energy_above_hull_meV_per_atom": 0, "magnetic_order": "none"}, "notes_on_the_results": {"notes": ["Charges from +2 to −2 were calculated, in a supercell of 60 atoms whose images lie 9.6 Å apart. There, at one mean-value k-point, away from Γ, VASP relaxed 16 defect structures with PBEsol, and then, with r²SCAN, the best at each charge that the defect held. A relaxation stops, often at its first step in the second functional, once it is predicted to gain under 4 meV more in the first or 8 meV in the second, and that gain is counted. One that runs out of steps may have up to 50 meV left. The size correction (after Kumagai and Oba) uses a static permittivity of 10.0 to 11.3 by axis. Of three sites it is on the one that is lowest at a charge of +2, by 1.48 and 1.59 eV in PBEsol. Its other charges were started only there, and on another site its levels may differ. Of the four sites that O has, only three were calculated.", "VASP then ran DD-RSH-CAM on five of the defect's structures and on the perfect cell, with the atoms held. Those are the states that were stable in r²SCAN or might become so, and the hybrid hasn't tested any other charge. The valence-band top is the perfect cell's highest level, moved by r²SCAN's step from its k-point to the true top, and the gap of 6.3 eV is DD-RSH-CAM's by our DFT code. DD-RSH-CAM's share of exact exchange falls from 100% at short range to 28% at long range, which is the inverse of the crystal's electronic permittivity, and is half way between at 0.3 Å.", "As the Fermi level rises through the gap, the defect's charge goes from +2 to 0, then −1, then −2. (+2/0) lies 3.37 eV above the valence-band top and 2.95 eV below the conduction-band bottom. It takes more than one electron at once (negative U), and there the charge +1 lies 1.24 eV higher. (0/−1) lies 5.49 eV above the valence-band top and 0.84 eV below the conduction-band bottom. (−1/−2) lies 5.66 eV above the valence-band top and 0.66 eV below the conduction-band bottom.", "Counting from the valence-band top, the study from r²SCAN's energies, in HSE06's gap of 5.0 eV, has (+2/0) at 2.21 eV; (0/−1) at 4.32 eV; (−1/−2) at 4.49 eV. That puts (+2/0) 2.79 eV, (0/−1) 0.68 eV and (−1/−2) 0.51 eV below HSE06's conduction-band bottom.", "At a charge of +2, one Ga atom nearby moves 1.7 Å away from the site, and then has 5 O at 1.84 to 2.14 Å, while one other Ga atom moves 1.7 Å away from the site. At a charge of 0, its 2 nearest Ga (at first 1.77 Å away) move about 0.35 Å inwards. At a charge of −1, with one unpaired electron and 64% of the atoms' spin on two Ga, its 2 nearest Ga (at first 1.77 Å away) move about 0.25 Å inwards. At a charge of −2, its 2 nearest Ga (at first 1.77 Å away) move about 0.2 Å inwards.", "The charge −1 is stable by only 0.08 eV, which is within this method's error, so it may not be stable at all. In the study in r²SCAN, the last electron at a charge of −1 and −2 is bound hardly more deeply, if at all, than one that traps itself in the perfect crystal, which gains 0.58 eV with its self-interaction avoided. So it may belong or pass to the host, and those charges may not be stable. In our tests on nine oxides of Zn, Cd or main-group metals, DD-RSH-CAM's gap was always wider than the measured one, by 0.7 eV on average. So this gap may be too wide, and levels may lie nearer one edge or both than is given."]}, "run_times": {"this_property": ["Our DFT code, r²SCAN DFPT permittivity and Born charges with their ground state (30 atoms, 24 k-points, further k-points of its own for the field's response): 19 s on 16 vCPUs (AMD EPYC).", "Our DFT code, RPA@r²SCAN dielectric matrix at one q-point with its ground state (30 atoms, 2 k-points, 1,455 empty bands, 150 eV screening cutoff): 44 s on 16 vCPUs (Intel Xeon).", "Our DFT code, DD-RSH-CAM single point (30 atoms, 16 k-points): 44 s on 16 vCPUs (AMD EPYC).", "Our DFT code, DD-RSH-CAM's screened stand-in single point with band energies (30 atoms, 16 k-points, bands at 2 k-points): 1.8 min on 16 vCPUs (AMD EPYC).", "Our DFT code, r²SCAN single point (30 atoms, 24 k-points): 20 s on 4 vCPUs (Intel Xeon).", "Our DFT code, HSE06 single point with band energies (30 atoms, 16 k-points, bands at 2 k-points): 2.4 min on 16 vCPUs (Intel Xeon).", "Our DFT code, r²SCAN single point with band energies (30 atoms, 54 k-points, bands at 4 k-points): 34 s on 4 vCPUs (Intel Xeon).", "Our DFT code, r²SCAN DFPT Γ-point phonons, permittivity and Born charges with their ground state (30 atoms, 24 k-points, further k-points of its own for the field's response): 80 s on 16 vCPUs (Intel Xeon).", "pydefect, finite-size charge corrections, 20 runs: 2 to 4 s each on 4 vCPUs, summing to 47 s.", "Its runs, timed or not, include those on the perfect crystal, and the semilocal search for the defect's structures."]}}